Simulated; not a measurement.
{"material": "amorphous Al₀.₈Lu₀.₂O₁.₅ on 4H-SiC", "family": "amorphous insulators on GaN and silicon carbide", "design": {"channel": "4H-SiC", "host": "Al", "guest": "Lu", "share": 0.2, "nitrogen": 0}, "what": "one cell of amorphous Al₀.₈Lu₀.₂O₁.₅", "formula": "Al37Lu9O69", "method": "Quenched from the melt with the learned potential PET-MAD, which also gave the vibrations, and relaxed with its cell in r²SCAN (our DFT code). The gap with vibrations is from one snapshot, so its difference from the gap at rest is noisy. A gap is at Γ. It passes over one filled level for every 20 anions, and up to as many empty ones that are spread over fewer than ten atoms. Our DFT code is version 0.2.0, and VASP is version 6.6.1, in our patched build r10. PET-MAD gives forces in two ways, as the gradient of its energy and by a quicker direct prediction, which needn't agree with it. This cell was quenched with the gradient, and the glasses in the method's own check against measurements with the direct forces. The optical permittivity is from r²SCAN in VASP.", "check_against_measurements": {"summary": "Barriers for holes were compared with 18 photoemission values from three groups, mostly of simple oxides on GaN. A change of insulator within one group's values was 0.63 eV off, against 1.03 eV for predicting no change, but among the metal oxides alone it was hardly better than predicting no change. Barriers for electrons failed the same check (1.6 eV off, no better than no change), and oxynitrides, the interface's own dipole and the other properties are unchecked.", "properties": {"barrier for holes": {"bar": "missed, with an error in a change of 0.63 eV, where 0.5 was allowed and predicting no change gives 1.03", "least_change_taken_as_resolved": "0.65 eV"}}, "failed": {"barrier for electrons": "an error in a change of 1.63 eV, against a bar of 0.50 and 1.60 for predicting no change"}}, "known_limit": "Against 12 measured cases on GaN and SiC, ten of this method's conduction edges were within about 0.8 eV, as often high as low. MgO's was about 3 eV too low, and that of an oxide of Al and Ti 1.5 eV too high. So a change in the barrier for electrons between insulators was no better than predicting none.", "caveats": ["By our own rule, a cell is partly crystallised if its cations' strongest Bragg peak is over half a perfect crystal's. Glassy ones have 0.15 to 0.4 of it, and some lie between.", "The hybrid's gaps of these glasses can miss those of real films by about 2 eV either way. Silica's is 9.9 eV against a measured 8.9 (Afanas'ev and Stesmans, 2000), and MgO's barriers on GaN are 2.3 eV for holes and 0.1 for electrons, against a measured 1.2 and 2.8 (Supardan and colleagues, 2019)."], "quench_ps": 13.8, "partly_crystallised": false, "density_g_cm3": 4.64, "optical_permittivity_zz": 2.966, "gap_ev": {"r2scan": 4.534, "hse06": 5.624, "dielectric_dependent_pbe0": 7.24, "dielectric_dependent_pbe0_with_vibrations": 6.879}, "cations": {"Al": {"anions_around": 4.459, "median_bond_angstrom": 1.805}, "Lu": {"anions_around": 6.556, "median_bond_angstrom": 2.286}}, "largest_force_left_ev_angstrom": 0.018, "structure_from_learned_potential": {"lattice_angstrom": [[10.997, 0.0, 0.0], [0.0, 10.997, 0.0], [0.0, 0.0, 10.997]], "sites_fractional": [["O", 0.4824, 0.0537, 0.3834], ["O", 0.1225, 0.4468, 0.276], ["O", 0.7548, 0.4521, 0.5463], ["O", 0.1165, 0.0339, 0.0316], ["Al", 0.8388, 0.5507, 0.4543], ["O", 0.448, 0.0738, 0.8238], ["O", 0.4952, 0.5707, 0.3088], ["Al", 0.2652, 0.9246, 0.5243], ["Al", 0.6382, 0.3395, 0.9188], ["Al", 0.3161, 0.781, 0.3249], ["O", 0.9778, 0.5935, 0.1454], ["Al", 0.0006, 0.3168, 0.4506], ["Al", 0.1335, 0.5655, 0.3886], ["O", 0.1649, 0.3613, 0.6626], ["Al", 0.9895, 0.9554, 0.1056], ["O", 0.7311, 0.5623, 0.3396], ["Al", 0.422, 0.1689, 0.9528], ["Al", 0.8645, 0.3099, 0.9736], ["Al", 0.3242, 0.442, 0.6374], ["Al", 0.9275, 0.6015, 0.7733], ["O", 0.766, 0.5981, 0.7484], ["O", 0.4996, 0.2865, 0.8672], ["O", 0.9574, 0.9122, 0.9474], ["O", 0.7072, 0.7446, 0.9344], ["Al", 0.194, 0.7613, 0.7495], ["Al", 0.9566, 0.1868, 0.2003], ["O", 0.7291, 0.2173, 0.9795], ["O", 0.7156, 0.0605, 0.3397], ["O", 0.387, 0.9728, 0.6167], ["O", 0.5753, 0.2985, 0.3071], ["O", 0.1108, 0.2578, 0.1577], ["Al", 0.0688, 0.6459, 0.0053], ["O", 0.2135, 0.8946, 0.3689], ["Lu", 0.5885, 0.4352, 0.4471], ["Lu", 0.8299, 0.1145, 0.5061], ["O", 0.6206, 0.9499, 0.0818], ["Al", 0.5199, 0.5563, 0.0517], ["Al", 0.0802, 0.4957, 0.6229], ["O", 0.7474, 0.9791, 0.8829], ["O", 0.9894, 0.2478, 0.8914], ["O", 0.3444, 0.0347, 0.0398], ["O", 0.9514, 0.4537, 0.7242], ["O", 0.6688, 0.0218, 0.6243], ["O", 0.7692, 0.447, 0.9374], ["Al", 0.5995, 0.1625, 0.3826], ["Lu", 0.9862, 0.809, 0.5369], ["O", 0.436, 0.7733, 0.9487], ["O", 0.2552, 0.6362, 0.3031], ["O", 0.0961, 0.7883, 0.1113], ["O", 0.5426, 0.5659, 0.8929], ["Lu", 0.1699, 0.3537, 0.8679], ["Al", 0.2229, 0.2161, 0.5864], ["Al", 0.7018, 0.5875, 0.8923], ["Lu", 0.5502, 0.916, 0.5048], ["O", 0.3756, 0.2854, 0.6012], ["Lu", 0.2654, 0.8584, 0.0181], ["O", 0.2104, 0.5388, 0.5316], ["O", 0.3893, 0.7842, 0.4715], ["O", 0.7044, 0.3074, 0.7549], ["O", 0.196, 0.0734, 0.4991], ["Al", 0.992, 0.7302, 0.2234], ["Al", 0.6249, 0.6673, 0.2814], ["O", 0.0297, 0.6952, 0.376], ["Al", 0.1696, 0.0473, 0.3406], ["O", 0.1582, 0.2826, 0.4364], ["O", 0.3107, 0.4852, 0.7978], ["O", 0.9224, 0.2695, 0.5814], ["O", 0.5841, 0.7449, 0.6102], ["O", 0.6424, 0.2336, 0.5177], ["O", 0.0381, 0.0426, 0.2525], ["O", 0.8684, 0.0768, 0.1087], ["O", 0.8777, 0.9319, 0.4464], ["O", 0.0579, 0.6527, 0.6907], ["Al", 0.5794, 0.8047, 0.0166], ["Al", 0.213, 0.3022, 0.2812], ["Al", 0.4362, 0.6799, 0.5929], ["Al", 0.3183, 0.0169, 0.7561], ["O", 0.2784, 0.2432, 0.9792], ["O", 0.3457, 0.7045, 0.7219], ["Al", 0.3662, 0.627, 0.8735], ["Al", 0.8224, 0.3655, 0.6648], ["O", 0.2185, 0.9106, 0.8257], ["Al", 0.7319, 0.0609, 0.0205], ["O", 0.5995, 0.6785, 0.1229], ["Al", 0.8414, 0.8225, 0.8948], ["O", 0.9183, 0.0434, 0.6847], ["O", 0.3531, 0.3757, 0.237], ["O", 0.1618, 0.8408, 0.6095], ["Al", 0.4964, 0.3171, 0.1738], ["Lu", 0.4646, 0.0125, 0.1919], ["O", 0.2724, 0.1375, 0.2516], ["Al", 0.218, 0.1409, 0.0898], ["O", 0.8241, 0.8247, 0.725], ["O", 0.096, 0.4811, 0.9945], ["Lu", 0.542, 0.201, 0.693], ["O", 0.9167, 0.2302, 0.3507], ["O", 0.2062, 0.1354, 0.7337], ["O", 0.381, 0.8376, 0.1943], ["O", 0.2003, 0.69, 0.9057], ["Al", 0.0323, 0.4366, 0.1388], ["O", 0.3647, 0.5677, 0.0717], ["O", 0.9909, 0.4819, 0.4725], ["O", 0.5022, 0.1813, 0.0971], ["Al", 0.7318, 0.7151, 0.6481], ["Al", 0.7827, 0.9135, 0.3166], ["Al", 0.3563, 0.5383, 0.2287], ["O", 0.9068, 0.334, 0.1255], ["O", 0.8835, 0.8484, 0.205], ["O", 0.4551, 0.5218, 0.5725], ["Lu", 0.045, 0.0636, 0.8388], ["O", 0.652, 0.8159, 0.3433], ["O", 0.8375, 0.6853, 0.5351], ["O", 0.5736, 0.4108, 0.0734], ["O", 0.9374, 0.6785, 0.9095], ["Al", 0.78, 0.983, 0.7298]]}, "structure_after_r2scan": {"lattice_angstrom": [[10.775, 0.173, 0.043], [0.173, 11.006, -0.16], [0.043, -0.16, 11.102]], "sites_fractional": [["O", 0.478, 0.0552, 0.3891], ["O", 0.1295, 0.4504, 0.2759], ["O", 0.7591, 0.4556, 0.5455], ["O", 0.1151, 0.0335, 0.0327], ["Al", 0.8414, 0.5542, 0.455], ["O", 0.4521, 0.069, 0.82], ["O", 0.4961, 0.5672, 0.3048], ["Al", 0.2601, 0.9218, 0.5216], ["Al", 0.6369, 0.3447, 0.9137], ["Al", 0.3186, 0.7811, 0.3199], ["O", 0.9839, 0.5965, 0.1475], ["Al", 0.9993, 0.3162, 0.4537], ["Al", 0.1335, 0.5689, 0.3914], ["O", 0.1671, 0.3618, 0.6566], ["Al", 0.9854, 0.9594, 0.1074], ["O", 0.7341, 0.5596, 0.34], ["Al", 0.4267, 0.1626, 0.9519], ["Al", 0.8662, 0.3137, 0.9762], ["Al", 0.3274, 0.4405, 0.6316], ["Al", 0.9297, 0.6022, 0.7793], ["O", 0.7654, 0.5976, 0.752], ["O", 0.4985, 0.2819, 0.8691], ["O", 0.9563, 0.9128, 0.9492], ["O", 0.7022, 0.7474, 0.9336], ["Al", 0.1925, 0.7618, 0.748], ["Al", 0.9504, 0.1933, 0.2022], ["O", 0.7323, 0.2224, 0.9723], ["O", 0.7134, 0.0591, 0.3393], ["O", 0.3835, 0.9701, 0.6133], ["O", 0.5795, 0.2925, 0.3039], ["O", 0.1103, 0.2597, 0.1602], ["Al", 0.0715, 0.6443, 0.0074], ["O", 0.2133, 0.8978, 0.3655], ["Lu", 0.5959, 0.4346, 0.4404], ["Lu", 0.8276, 0.1161, 0.5064], ["O", 0.6222, 0.9465, 0.0861], ["Al", 0.5148, 0.5545, 0.0531], ["Al", 0.0825, 0.4988, 0.6223], ["O", 0.742, 0.9848, 0.8853], ["O", 0.994, 0.2485, 0.893], ["O", 0.3489, 0.0329, 0.0379], ["O", 0.9555, 0.4556, 0.7239], ["O", 0.6659, 0.0254, 0.6265], ["O", 0.7719, 0.4495, 0.9374], ["Al", 0.5947, 0.162, 0.3854], ["Lu", 0.9746, 0.8178, 0.5522], ["O", 0.4356, 0.766, 0.9494], ["O", 0.2542, 0.6388, 0.3065], ["O", 0.1008, 0.7877, 0.1138], ["O", 0.5417, 0.5572, 0.8942], ["Lu", 0.1751, 0.3484, 0.8615], ["Al", 0.2235, 0.2144, 0.5856], ["Al", 0.7022, 0.5893, 0.896], ["Lu", 0.5499, 0.9153, 0.5049], ["O", 0.3788, 0.2809, 0.5976], ["Lu", 0.2635, 0.8584, 0.0165], ["O", 0.2141, 0.5395, 0.5312], ["O", 0.3888, 0.7826, 0.4673], ["O", 0.7011, 0.3158, 0.7512], ["O", 0.1888, 0.073, 0.5016], ["Al", 0.9975, 0.7335, 0.2276], ["Al", 0.6256, 0.6629, 0.2785], ["O", 0.024, 0.6971, 0.3808], ["Al", 0.1672, 0.0516, 0.3418], ["O", 0.1596, 0.2788, 0.4317], ["O", 0.3131, 0.4843, 0.7909], ["O", 0.9251, 0.2669, 0.5841], ["O", 0.5804, 0.7457, 0.6088], ["O", 0.6448, 0.2354, 0.5165], ["O", 0.0354, 0.0487, 0.2522], ["O", 0.8613, 0.0836, 0.1113], ["O", 0.8733, 0.9306, 0.445], ["O", 0.0579, 0.655, 0.6948], ["Al", 0.5753, 0.8031, 0.0243], ["Al", 0.2159, 0.3013, 0.2807], ["Al", 0.4341, 0.6784, 0.5859], ["Al", 0.3196, 0.0158, 0.7545], ["O", 0.2792, 0.2403, 0.9808], ["O", 0.3476, 0.7034, 0.7187], ["Al", 0.3692, 0.6255, 0.8642], ["Al", 0.8233, 0.3716, 0.6659], ["O", 0.2175, 0.9133, 0.8235], ["Al", 0.7212, 0.0701, 0.0239], ["O", 0.6023, 0.6731, 0.1211], ["Al", 0.8363, 0.8269, 0.8992], ["O", 0.9195, 0.0318, 0.6836], ["O", 0.3576, 0.3691, 0.2341], ["O", 0.1602, 0.8388, 0.6087], ["Al", 0.5054, 0.3115, 0.1691], ["Lu", 0.4617, 0.0138, 0.1966], ["O", 0.2742, 0.1334, 0.2496], ["Al", 0.2172, 0.1407, 0.0882], ["O", 0.8198, 0.8237, 0.7293], ["O", 0.0987, 0.4779, 0.9927], ["Lu", 0.5432, 0.2019, 0.6923], ["O", 0.9093, 0.238, 0.3528], ["O", 0.2073, 0.1397, 0.7351], ["O", 0.3857, 0.8376, 0.1919], ["O", 0.2001, 0.691, 0.9023], ["Al", 0.0372, 0.4369, 0.1387], ["O", 0.358, 0.566, 0.0784], ["O", 0.9943, 0.4819, 0.4746], ["O", 0.5181, 0.1724, 0.0916], ["Al", 0.7275, 0.7121, 0.6543], ["Al", 0.7799, 0.9114, 0.3153], ["Al", 0.352, 0.532, 0.2305], ["O", 0.9052, 0.3406, 0.1274], ["O", 0.8852, 0.852, 0.203], ["O", 0.4587, 0.519, 0.5671], ["Lu", 0.0448, 0.0613, 0.8408], ["O", 0.651, 0.8128, 0.3409], ["O", 0.834, 0.6874, 0.5391], ["O", 0.5738, 0.4086, 0.0715], ["O", 0.9353, 0.6791, 0.9154], ["Al", 0.7757, 0.9839, 0.7333]]}, "run_times": ["r²SCAN and HSE06 on the channel's crystal in our DFT code (8 atoms): 8 s on 16 vCPUs (Intel Xeon).", "melt and quench of the insulator on the channel with PET-MAD, 10 runs (290 atoms): 1,516 to 2,910 s each on 16 vCPUs (AMD EPYC).", "r²SCAN relaxation of the stack in our DFT code, 10 runs (386 atoms): 184 to 541 s each on 16 vCPUs (Intel Xeon).", "melt, quench and vibrations of the glass with PET-MAD, on its energy's gradient, 6 runs (115 atoms): 3,887 to 4,027 s each on 4 vCPUs (AMD EPYC).", "r²SCAN relaxation of the glass in our DFT code, 6 runs (115 atoms): 118 to 233 s each on 16 vCPUs (AMD EPYC, Intel Xeon).", "levels of the glass in our DFT code, once with HSE06 and twice with dielectric-dependent PBE0, 6 runs (115 atoms): 235 to 729 s each on 16 vCPUs (AMD EPYC, Intel Xeon)."]}